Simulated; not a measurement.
{"formula": "Li2PaS3", "space_group": "C2/m", "property": "band gap", "method": {"name": "HSE06, without phonons or spin–orbit coupling", "program": "dft", "known_error": "We have no test on such magnets, and in our tests on four magnetic dioxides of actinides HSE06 missed the measured gap by 0.3 eV on average."}, "notes": ["Spin–orbit coupling, which is left out, splits a partly filled f shell, and may change this gap markedly.", "Coordinates of k are in the reciprocal axes of the conventional cell.", "The remaining notes are on the crystal's structure and ground state.", "Few compounds of Pa have been made, so a missing competing phase is likelier than usual.", "A partly filled 5f shell has several states in r²SCAN, and a calculation can end in one that is up to 0.1 eV per atom above the lowest, with another gap and another ranking of the magnetic orders.", "r²SCAN puts the filled 5f levels of protactinium too high and the empty ones too low, so the real gap may be much wider than r²SCAN's.", "r²SCAN can choose the wrong magnetic order, or give one to a crystal that really has none."], "caution": "The crystal's structure or ground state is in some doubt; see the notes after the results.", "values": {"band_gap_eV": 1.93, "gap_type": "direct", "valence_top_at": "zone-boundary point k = (0, 1, 0)", "conduction_bottom_at": "zone-boundary point k = (0, 1, 0)", "least_direct_gap_eV": 1.93, "band_gap_with_spin_orbit_eV": null}, "structure": {"cell": {"a": 6.821, "b": 11.793, "c": 6.573, "beta": 110.36}, "sites": [["Li", "2a", 0, 0, 0], ["Li", "2d", 0, 0.5, 0.5], ["Li", "4g", 0, 0.3349, 0], ["Pa", "4h", 0, 0.1667, 0.5], ["S", "4i", 0.2443, 0, 0.7543], ["S", "8j", 0.2469, 0.1695, 0.2507]], "relaxed_in": "r²SCAN", "starting_structure": "a guess, made by putting other elements into another crystal's structure, and relaxing or resizing it with learned potentials"}, "ground_state": {"method": "r²SCAN", "program": "dft", "energy_above_hull_meV_per_atom": 0, "band_gap_eV": 0.66, "band_gap_with_spin_orbit_eV": 0.51, "magnetic_order": "antiferromagnetic"}, "notes_on_the_results": {"notes": ["HSE06 with spin–orbit coupling isn't set up here for magnets. The change that the coupling makes in r²SCAN would leave a gap of 1.78 eV, but what it does to this partly filled shell there needn't hold in HSE06.", "The remaining notes are on the crystal's structure and ground state.", "The ground state's moments on protactinium are the spins alone, without the orbital moments that spin–orbit coupling brings. The real moments on protactinium, and their order, may be quite different, or they may vanish.", "Against the structure on which the magnetic orders were first compared, the lowest one's relaxation strains the crystal by up to 2.5% and shifts atoms by up to 0.06 Å."]}, "run_times": {"this_property": ["HSE06 single point with band energies, with its SCF unconverged, 2 runs (12 atoms, 30 k-points, bands at 4 k-points, spin-polarised): 35 s each on 16 vCPUs.", "PBEsol+U single point, 2 runs (12 atoms, 12 k-points, spin-polarised): 13 to 38 s each on 4 vCPUs (Intel Xeon).", "PBEsol+U search for the lowest filling of the orbitals (12 atoms, 12 k-points, spin-polarised, light settings): 91 s on 4 vCPUs (Intel Xeon).", "HSE06 single point with band energies (12 atoms, 30 k-points, bands at 4 k-points, spin-polarised): 2.9 min on 16 vCPUs (Intel Xeon).", "Together these used 75 vCPU-minutes."]}}